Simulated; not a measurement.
{"material": "amorphous Zr₆₂Hf₃₈ oxide", "family": "amorphous high-κ oxides", "design": {"base": "Hf", "second": "Zr", "second_percent": 62, "third": null, "third_percent": 0, "fourth": null, "fourth_percent": 0, "nitrogen": 0}, "nominal_atomic_percent": {"Hf": 12.67, "O": 66.67, "Zr": 20.67}, "method": "One cell of this glass, which learned potentials quenched from the melt and DFT then relaxed. One cell's values scatter about the glass's. Springs kept the hot anions from pairing. So fast a quench leaves more disorder than a real glass has, and the composition may really crystallise or unmix. VASP then calculated the cells in r²SCAN+rVV10 at one k-point, without spin. A cell counts as relaxed if no force is over 0.15 eV/Å. A learned potential proposes how the ions follow a strain or a field, and directions in which it slides are pinned. That can leave one cell's modulus a fifth too high. The moduli are Voigt's averages, an upper bound. Neighbours are counted within 1.32 times the cation's usual distance to its three nearest anions, and their means are over the cations. The mean bond length averages each kind of bond's median. The formation energy is from the elements' crystals and molecules, whose runs had their own cutoff and k-meshes, with no correction. The electrons' responses are plain r²SCAN's. The spectrum is of independent electrons on a finer mesh, with the empty bands raised by HSE06's shift. Tauc's line is fitted where α is 30,000 to 200,000 per cm, and no gap is given where it ends well below the cells' lowest transitions. The index is at 633 nm, from ε∞ in a finite field, with that spectrum's dispersion.", "check_against_measurements": {"summary": "Against measurements on dense films and bulk glasses of oxides and oxynitrides, this method's mean error, and its root-mean-square error in a change, were: density 1% low and 5% (45 cases); Young's modulus 18% low and 21% (29 cases); index 1% high and 3% (34 cases); dielectric constant κ 3% low and 37% (76 cases); Tauc gap 13% low and 23% (31 cases, and 1 with no value). Over amorphous materials of all sorts, they were 1% high and 2% for 50 bond lengths, and 1% high and 13% for 53 coordination numbers. No formation energy or thermal conductivity was compared.", "properties": {"density": {"bar": "met", "least_change_taken_as_resolved": "12%"}, "Young's modulus": {"bar": "missed, with an error in a change of 21% (23% among films), against a bar of 11% and 64% for predicting no change", "least_change_taken_as_resolved": "26%"}, "refractive index": {"bar": "missed, with an error in a change of 4.1% among films, against a bar of 3.5% and 19% for predicting no change", "least_change_taken_as_resolved": "7%"}, "dielectric constant κ": {"bar": "missed, with an error in a change of 37% (45% among films), against a bar of 15% and 90% for predicting no change", "least_change_taken_as_resolved": "57%"}, "Tauc gap": {"bar": "missed, with an error in a change of 23%, against a bar of 9% and 39% for predicting no change", "least_change_taken_as_resolved": "26%"}, "mean bond length": {"bar": "missed, with an error in a change of 2.7% among films, against a bar of 2% and 22% for predicting no change", "least_change_taken_as_resolved": "4%"}, "mean coordination number": {"bar": "missed, with an error in a change of 13% (15% among films), against a bar of 10% and 69% for predicting no change", "least_change_taken_as_resolved": "17%"}}}, "known_limit": "In the comparison with measurements, five of nine films with much La or Zr had a calculated κ of 1.6 to 1.8 times the measured one, though two of LaLuO₃ had a third too little. So a rise in κ that comes from adding either may not be real.", "atoms_in_the_cell": {"Hf": 13, "O": 68, "Zr": 21}, "density_g_per_cm3": 6.894, "youngs_modulus_gpa": 125.279, "mean_coordination": 6.382, "mean_bond_length_angstrom": 2.109, "formation_energy_ev_per_atom": -3.667, "static_dielectric_constant": 20.903, "refractive_index": 2.144, "tauc_gap_ev": 5.257, "bulk_modulus_gpa": 115.356, "shear_modulus_gpa": 47.49, "electronic_dielectric_constant": 4.446, "hse06_gap_between_levels_at_gamma_ev": 5.109, "failures": [], "structure_from_the_learned_potential": {"cubic_cell_side_angstrom": 10.894, "positions_angstrom": {"Hf": [[2.467, 6.117, 1.294], [7.941, 4.052, 8.307], [6.203, 9.103, 4.578], [6.129, 6.412, 6.263], [10.517, 2.698, 9.27], [0.191, 6.071, 4.025], [6.316, 9.559, 8.489], [8.616, 8.536, 0.203], [1.102, 8.775, 10.183], [1.369, 4.875, 6.797], [5.793, 2.223, 9.511], [9.243, 3.47, 4.864], [1.026, 8.298, 6.335]], "O": [[1.682, 10.68, 9.847], [10.562, 0.002, 2.619], [4.844, 7.469, 5.09], [7.41, 2.352, 4.771], [9.065, 5.427, 4.436], [9.795, 9.892, 10.175], [1.06, 5.02, 0.078], [4.357, 9.676, 3.773], [10.155, 1.816, 0.339], [5.158, 6.746, 10.471], [4.62, 10.03, 1.067], [3.913, 2.859, 8.588], [2.455, 8.033, 7.71], [4.057, 7.125, 2.15], [4.206, 1.561, 10.679], [8.893, 8.753, 2.168], [9.899, 4.762, 9.049], [8.249, 8.533, 7.973], [8.404, 4.438, 0.706], [10.822, 6.382, 6.637], [7.731, 5.877, 7.442], [8.933, 6.848, 10.007], [1.341, 9.718, 1.167], [6.462, 2.826, 7.573], [10.88, 8.345, 8.383], [7.28, 6.897, 1.033], [10.74, 7.738, 0.521], [3.788, 4.71, 0.534], [1.915, 2.029, 2.102], [4.287, 9.348, 9.216], [8.474, 2.59, 9.576], [10.109, 1.553, 5.131], [6.158, 3.093, 1.563], [1.446, 2.346, 10.178], [7.775, 0.071, 7.707], [6.46, 8.442, 2.739], [9.04, 3.421, 6.831], [2.044, 1.505, 4.81], [9.146, 2.651, 2.867], [2.273, 9.385, 5.088], [6.843, 9.166, 10.404], [5.39, 10.334, 6.083], [1.571, 7.442, 2.713], [3.936, 4.018, 3.365], [1.957, 6.64, 5.228], [4.776, 5.586, 7.599], [4.833, 1.961, 5.732], [0.407, 4.136, 4.935], [2.682, 0.461, 7.106], [2.518, 7.407, 10.523], [10.654, 8.076, 4.433], [0.034, 10.129, 6.523], [10.437, 1.079, 8.188], [1.432, 4.966, 2.725], [5.857, 4.582, 5.429], [6.601, 5.232, 2.856], [6.336, 4.193, 9.806], [9.88, 6.283, 2.311], [6.821, 1.162, 10.802], [2.407, 5.263, 8.512], [7.648, 10.56, 4.86], [7.418, 7.502, 5.009], [2.847, 4.016, 5.785], [4.803, 1.403, 3.314], [0.888, 3.077, 7.552], [5.64, 7.897, 7.65], [5.433, 0.576, 8.363], [7.475, 0.742, 2.185]], "Zr": [[5.408, 0.866, 1.47], [3.932, 7.168, 8.741], [5.746, 3.363, 3.647], [0.956, 0.857, 0.918], [0.766, 1.201, 6.432], [9.387, 6.853, 8.05], [3.232, 7.911, 4.001], [7.927, 6.754, 3.1], [8.917, 0.695, 3.587], [5.404, 8.248, 0.985], [2.71, 3.85, 9.97], [6.689, 1.08, 6.27], [10.891, 8.833, 2.488], [10.031, 5.623, 0.349], [3.426, 0.276, 8.977], [4.518, 3.703, 6.793], [3.682, 0.266, 5.048], [6.19, 5.134, 0.707], [9.606, 10.123, 8.142], [2.158, 3.295, 3.676], [8.248, 2.366, 0.918]]}}, "structure_relaxed_by_dft": {"cubic_cell_side_angstrom": 10.865, "positions_angstrom": {"Hf": [[2.518, 6.034, 1.344], [7.925, 4.051, 8.284], [6.198, 9.102, 4.56], [6.094, 6.407, 6.241], [10.504, 2.697, 9.251], [0.188, 6.065, 4.03], [6.242, 9.55, 8.459], [8.567, 8.502, 0.15], [1.185, 8.664, 10.038], [1.357, 4.864, 6.776], [5.817, 2.213, 9.489], [9.215, 3.448, 4.831], [1.006, 8.292, 6.361]], "O": [[1.655, 10.592, 9.758], [10.573, 10.826, 2.561], [4.847, 7.46, 5.05], [7.372, 2.382, 4.733], [9.047, 5.412, 4.394], [9.729, 9.912, 10.169], [1.101, 4.937, 0.076], [4.334, 9.67, 3.771], [10.166, 1.861, 0.338], [5.169, 6.739, 10.416], [4.569, 10.029, 1.089], [3.911, 2.797, 8.562], [2.297, 8.04, 7.938], [4.089, 7.077, 2.167], [4.218, 1.602, 10.679], [8.872, 8.757, 2.108], [9.907, 4.755, 9.0], [8.156, 8.533, 7.996], [8.414, 4.451, 0.73], [10.78, 6.373, 6.612], [7.699, 5.849, 7.383], [8.855, 6.779, 9.961], [1.362, 9.612, 1.094], [6.443, 2.845, 7.549], [10.757, 8.333, 8.357], [7.248, 6.902, 1.024], [10.721, 7.674, 0.402], [3.843, 4.675, 0.524], [1.912, 2.0, 2.066], [4.257, 9.35, 9.213], [8.454, 2.592, 9.561], [10.076, 1.532, 5.1], [6.164, 3.097, 1.569], [1.5, 2.243, 10.089], [7.728, 0.111, 7.711], [6.452, 8.458, 2.717], [9.0, 3.376, 6.802], [2.02, 1.481, 4.784], [9.165, 2.617, 2.854], [2.315, 9.347, 5.187], [6.786, 9.159, 10.384], [5.395, 10.303, 6.083], [1.603, 7.384, 2.711], [3.888, 4.06, 3.302], [1.971, 6.624, 5.273], [4.789, 5.559, 7.605], [4.825, 1.962, 5.731], [0.402, 4.121, 4.937], [2.667, 0.492, 7.094], [2.569, 7.314, 10.565], [10.679, 8.083, 4.418], [0.018, 10.105, 6.529], [10.384, 1.091, 8.167], [1.371, 4.923, 2.711], [5.789, 4.591, 5.401], [6.576, 5.244, 2.853], [6.343, 4.187, 9.784], [9.893, 6.357, 2.298], [6.821, 1.144, 10.79], [2.44, 5.206, 8.478], [7.645, 10.544, 4.853], [7.407, 7.501, 5.0], [2.831, 3.996, 5.754], [4.751, 1.438, 3.318], [0.885, 3.064, 7.53], [5.565, 7.882, 7.608], [5.399, 0.59, 8.343], [7.451, 0.749, 2.204]], "Zr": [[5.394, 0.882, 1.49], [3.932, 7.12, 8.762], [5.706, 3.396, 3.64], [0.961, 0.795, 0.883], [0.748, 1.201, 6.423], [9.316, 6.852, 8.015], [3.221, 7.904, 4.013], [7.911, 6.763, 3.075], [8.931, 0.646, 3.553], [5.364, 8.254, 0.981], [2.729, 3.793, 9.962], [6.684, 1.103, 6.251], [0.019, 8.749, 2.4], [10.045, 5.604, 0.331], [3.389, 0.357, 8.976], [4.486, 3.696, 6.791], [3.671, 0.281, 5.06], [6.165, 5.131, 0.707], [9.54, 10.126, 8.155], [2.137, 3.262, 3.651], [8.244, 2.373, 0.926]]}}, "run_times": ["melt and quench on the learned potential PET-MAD-S 1.6 (with VASP's single points, to correct its pressure), 4 runs (99 to 102 atoms): 6,237 to 11,161 s each on 4 vCPUs (AMD EPYC, Intel Xeon).", "r²SCAN+rVV10 relaxation in VASP, 6 runs (99 to 102 atoms): 459 to 1,615 s each on 16 vCPUs (AMD EPYC, Intel Xeon).", "r²SCAN response to a field in VASP, 4 runs (102 atoms): 1,077 to 2,517 s each on 16 vCPUs (AMD EPYC, Intel Xeon).", "r²SCAN+rVV10 force constants in VASP, 4 runs (102 atoms): 549 to 969 s each on 16 vCPUs (AMD EPYC, Intel Xeon).", "r²SCAN+rVV10 elastic constants in VASP, 5 runs (102 atoms): 878 to 1,934 s each on 16 vCPUs (AMD EPYC, Intel Xeon).", "HSE06 levels in VASP, 4 runs (102 atoms): 212 to 338 s each on 16 vCPUs (AMD EPYC, Intel Xeon).", "r²SCAN optical spectrum in VASP, 4 runs (102 atoms): 559 to 1,111 s each on 16 vCPUs (AMD EPYC, Intel Xeon).", "melt and quench on the learned potential PET-MAD-S 1.6, 2 runs (102 atoms): 3,990 to 4,422 s each on 4 vCPUs (Intel Xeon).", "r²SCAN+rVV10 elastic constants in VASP, with no result: 866 s on 16 vCPUs (Intel Xeon)."]}